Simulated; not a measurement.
{"formula": "AgAlSnTe4", "space_group": "I-4", "property": "band gap under pressure", "method": {"name": "r²SCAN+rVV10, from cells of slightly less and more volume with the shape and atoms relaxed, at 0 K", "program": "dft", "known_error": "In our tests of r²SCAN on nine mostly stiff crystals without moments, the gap's dE/d ln V was on average 1.0 eV from the measured one and its dE/dP 7 meV per GPa, though a soft crystal's error per GPa can be many times that."}, "notes": ["The slopes leave out spin–orbit coupling, which can change them.", "The remaining notes are on the crystal's structure and ground state.", "r²SCAN+rVV10 puts Cu's and Ag's filled d levels too high, so such a compound's gap is typically 0.6 to 1.1 eV too narrow, and can close.", "With spin–orbit coupling a gap in r²SCAN+rVV10 is usually too narrow, so it needn't be nearer the real one than the gap without."], "caution": "Some of these results are doubtful; see the notes after them.", "structure": {"cell": {"a": 6.252, "c": 11.812}, "sites": [["Ag", "2a", 0, 0, 0], ["Al", "2c", 0, 0.5, 0.25], ["Sn", "2b", 0, 0, 0.5], ["Te", "8g", 0.2382, 0.2608, 0.6424]], "relaxed_in": "r²SCAN+rVV10", "starting_structure": "a calculated one, made by putting other elements into a structure from the Materials Project or the Crystallography Open Database and relaxing it with the learned potential PET-OMat"}, "values": {"gap_slope_with_pressure_meV_per_GPa": -113, "gap_slope_with_log_volume_eV": 3.41, "least_direct_gap_slope_with_log_volume_eV": -0.89, "hydrostatic_bulk_modulus_GPa": 30.3}, "ground_state": {"method": "r²SCAN+rVV10", "program": "dft", "energy_above_hull_meV_per_atom": 8, "band_gap_eV": 0.78, "band_gap_with_spin_orbit_eV": 0.56, "magnetic_order": "none"}, "notes_on_the_results": {"notes": ["With 2% less and more volume (steps of 0.02 in ln V), and the shape and atoms relaxed, the pressure changes by +0.64 and −0.57 GPa, which is a bulk modulus of 30.3 GPa. Each 1% of volume changes a by 0.41% and c by 0.18%.", "The r²SCAN+rVV10 gap changes by −70 meV when squeezed and by +66 meV when stretched, so dE/d ln V is 3.41 eV and dE/dP is −112.8 meV per GPa.", "The least direct gap changes by +17 meV when squeezed and by −18 meV when stretched, so its dE/d ln V is −0.89 eV and its dE/dP is 29.4 meV per GPa.", "A slope of under 1 eV in the volume is within the method's error, so even its sign is unsure."]}, "run_times": {"this_property": ["r²SCAN+rVV10 relaxation in a fixed cell, 5 runs (7 atoms, 200 k-points): from 10 s (1 step) to 19 s (4 steps) on 16 vCPUs (AMD EPYC), summing to 73 s.", "r²SCAN+rVV10 single point with band energies, 3 runs (7 atoms, 5×5×5 k-mesh, bands at 37 k-points): 20 to 21 s each on 4 vCPUs (AMD EPYC), summing to 61 s.", "Together these used 24 vCPU-minutes."]}}